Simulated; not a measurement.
{"formula": "YMn8Fe4", "space_group": "Cm", "property": "magnetic moments under pressure", "method": {"name": "r²SCAN, from cells of slightly less and more volume with the shape and atoms relaxed, at 0 K", "program": "dft", "known_error": "In our tests of r²SCAN on three strongly magnetic metals, the net moment's fall with pressure was within 12% of the measured one in two of them, but three times too small in YFe₂, and in 29 crystals whose d ln m/d ln V was 1 or more, another meta-GGA found no magnetic order in half, and typically differed by a factor of two in the rest."}, "notes": ["r²SCAN can give V, Cr or Mn moments that are too large, or that the real metal lacks, and may then make it far too soft. In one test, on ten metals in which a third or more of the atoms were of those elements and had at least 1 μB, three bulk moduli were 24 to 43% below the measured ones, and the rest within 18%.", "The remaining notes are on the crystal's structure and ground state.", "r²SCAN puts the magnetic metals Cr, Fe and Co too low in energy beside many of their compounds, so one that has been made can seem unstable, most of all where that element is among its competing phases.", "r²SCAN can give a metal moments that are too large, or that the real one lacks, and can choose the wrong order.", "r²SCAN's large moments on Mn made several metals' volumes over 5% too large in our tests."], "values": {"log_moment_slope_with_log_volume": 1.04, "hydrostatic_bulk_modulus_GPa": 81.0}, "structure": {"cell": {"a": 12.396, "b": 4.834, "c": 8.734, "beta": 134.78}, "sites": [["Y", "2a", 0, 0, 0], ["Mn", "2a", 0.0006, 0, 0.6451], ["Mn", "2a", 0.0126, 0, 0.3712], ["Mn", "2a", 0.2847, 0, 0.7947], ["Mn", "2a", 0.3554, 0, 0.3706], ["Mn", "2a", 0.507, 0, 0.8043], ["Mn", "2a", 0.5086, 0, 0.2376], ["Mn", "2a", 0.6392, 0, 0.654], ["Mn", "2a", 0.7244, 0, 0.2389], ["Fe", "4b", 0.2546, 0.2443, 0.0152], ["Fe", "4b", 0.2612, 0.2508, 0.5286]], "relaxed_in": "r²SCAN", "starting_structure": "a calculated one from the Materials Project"}, "ground_state": {"method": "r²SCAN", "program": "dft", "energy_above_hull_meV_per_atom": 66, "magnetic_order": "ferrimagnetic"}, "notes_on_the_results": {"notes": ["With 2% less and more volume (steps of 0.02 in ln V), and the shape and atoms relaxed, in the same magnetic order, the pressure changes by +1.69 and −1.54 GPa, which is a bulk modulus of 81.0 GPa. Each 1% of volume changes a by 0.34%, b by 0.31% and c by 0.34%, and the angles too.", "The integral of the spin density's size, which is 3.02 μB per atom, changes by −2.10% when squeezed and by +2.05% when stretched, so d ln m/d ln V is 1.04. The net moment changes by +0.040 and −0.069 μB per formula unit.", "The remaining notes are on the crystal's structure and ground state.", "The crystal's relaxation began in space group I4/mmm with 13 atoms in the primitive cell, and didn't keep that symmetry."]}, "run_times": {"this_property": ["r²SCAN relaxation in a fixed cell, 7 runs (13 atoms, 500 k-points, spin-polarised): from 1.7 min (2 steps) to 4.1 min (5 steps) on 16 vCPUs (AMD EPYC), summing to 20 min."]}}